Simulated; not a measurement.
{"formula": "Na2Pd3O7", "space_group": "P-1", "property": "refractive index and optical absorption", "method": {"name": "r²SCAN by independent particles, moved to HSE06's gap, without excitons, local fields, phonons or spin–orbit coupling", "program": "dft", "known_error": "In our tests on 54 crystals with direct gaps over 1.2 eV, it missed the refractive index measured below the gap by 3% on average, while Abbe numbers were about a quarter too high, and absorption near the edge was often only half the measured."}, "notes": ["If this gap lies between the filled and the empty d levels of Pd, excitations within that shell can absorb light far below it.", "The onsets share the error of HSE06's gap. We have no test on such crystals, and in our tests on nine compounds of Pd, Pt or Ir without moments, none an oxide, fluoride or chloride, HSE06 missed the measured gap by 0.3 eV on average, either way.", "Coordinates of k are in the reciprocal axes of the conventional cell.", "The remaining notes are on the crystal's structure and ground state.", "In our tests on compounds of Rh, Ir, Pd, Pt or Au with oxygen or a halogen, the gap in r²SCAN was typically 30 to 50% narrower than HSE06's, which may itself be too wide."], "caution": "Some of these results are doubtful; see the notes after them.", "structure": {"cell": {"a": 6.939, "b": 6.736, "c": 8.001, "alpha": 102.6, "beta": 111.61, "gamma": 107.96}, "sites": [["Na", "2i", 0.1607, 0.1643, 0.4401], ["Na", "2i", 0.2154, 0.3174, 0.028], ["Pd", "2i", 0.1435, 0.6411, 0.4243], ["Pd", "2i", 0.2822, 0.7851, 0.8565], ["Pd", "2i", 0.4276, 0.9268, 0.2829], ["O", "2i", 0.0491, 0.3476, 0.2253], ["O", "2i", 0.1115, 0.8073, 0.2482], ["O", "2i", 0.1872, 0.503, 0.6345], ["O", "2i", 0.2321, 0.9241, 0.6468], ["O", "2i", 0.368, 0.674, 0.0667], ["O", "2i", 0.3782, 0.0641, 0.0796], ["O", "2i", 0.4744, 0.7891, 0.4852]], "relaxed_in": "r²SCAN", "starting_structure": "a guess, made by putting other elements into another crystal's structure, and relaxing or resizing it with learned potentials"}, "values": {"refractive_index_at_long_wavelengths": 2.41, "electronic_permittivity": 5.83, "refractive_index_at_589_nm": 2.59, "refractive_index_at_589_nm_by_polarisation": {"at 36° from b": 2.25, "at 54° from b": 2.74, "at 17° from c": 2.75}, "birefringence_at_long_wavelengths": 0.406, "birefringence_at_589_nm": 0.493, "abbe_number": 9.4, "onset_of_direct_absorption_at_1_per_μm_eV": 2.82, "onset_above_band_gap_eV": 0.08, "onset_of_direct_absorption_at_10_per_μm_eV": 3.47, "direct_absorption_at_589_nm_per_μm": 0, "efficiency_of_an_ideal_solar_cell_0.5_μm_thick_by_direct_absorption_percent": 6.6}, "ground_state": {"method": "r²SCAN", "program": "dft", "energy_above_hull_meV_per_atom": 0, "magnetic_order": "none"}, "notes_on_the_results": {"notes": ["Every transition is moved up by 1.43 eV, which makes the least direct gap 2.79 eV, as in HSE06. The band gap in HSE06 is 2.74 eV, and without phonons nothing is absorbed between the two.", "The transition across r²SCAN's least direct gap, at a point near k = (0.19, −0.52, 0.4), is weak: its Kane energy 2|p|²/m is 0.02 eV, as a mean over polarisations. The first transition at that point whose mean Kane energy is 1 eV or more lies 2.01 eV higher.", "Some polarisation reaches 1 per μm at 2.79 eV, and at 2.93 eV all of them do, a spread of 0.13 eV. The first polarisation lies at 34° from c and the last at 28° from b, 89° apart.", "Up to 10 eV, the mean ε₂, smoothed by 0.1 eV, has peaks of 12 at 5.1 eV and 3.9 at 7.8 eV.", "Sunlight (AM1.5G) offers 3.6 mA/cm² above the band gap of 2.74 eV, of which a film 500 nm thick on a mirror, with no reflection at its front, absorbs 3.0. With only the radiative loss of a perfect absorber with that gap, a film's efficiency would be 6.6%. That is as uncertain as the absorption near the edge.", "The shift exceeds the gap that it corrects, so the strength of the absorption near the edge is uncertain."]}, "run_times": {"this_property": ["HSE06 single point with band energies (24 atoms, 48 k-points, bands at 11 k-points): 89 s on 16 vCPUs (Intel Xeon).", "r²SCAN single point with independent-particle optics (24 atoms, 64 k-points, 212 bands, k·p interpolation between the k-points): 68 s on 16 vCPUs (Intel Xeon).", "r²SCAN single point with independent-particle optics (24 atoms, 64 k-points, 1 k-point for the optics, 61 empty bands): 32 s on 16 vCPUs (Intel Xeon).", "Together these used 50 vCPU-minutes."]}}